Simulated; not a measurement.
{"formula": "Zr2TiInN", "space_group": "P4/mmm", "property": "surface energy and work function", "of": {"face": "(1 0 0)", "terminations": ["ZrIn, with ZrTiN at 2.29 Å beneath it as cut", "ZrTiN, with ZrIn at 2.29 Å beneath it as cut"]}, "method": {"name": "r²SCAN on a slab", "program": "dft", "known_error": "In our r²SCAN tests on four faces of Fe and Ni, work functions were 0.25 to 1.0 eV too low, and Fe's mean surface energy matched measurement; other magnets' are untested."}, "notes": ["The slab was started in the crystal's magnetic order, and no other was tried at the face.", "The surface stress is rough: in our test on one face of a metal, it went from 0.8 to 1.9 N/m with the mesh and the thickness.", "The moments are sizes, for each element's outermost atoms, however deep those lie. Each is within a sphere whose radius is about 0.4 of its atom's shortest bond, so a change in that bond at the face changes the value by that alone.", "The slab's two sides differ, so its energy and stress are their means, and any pair of numbers is in the order of the terminations.", "The slab is bare and stoichiometric. A learned potential (PET-OMat) chose its cut and starting positions, from which r²SCAN relaxed it, with its middle held. A reconstruction may have been missed, and no other thickness was tried.", "The remaining notes are on the crystal's structure and ground state.", "r²SCAN can give a metal moments that are too large, or that the real one lacks, and can choose the wrong order."], "caution": "Some of these results are doubtful; see the notes after them.", "structure": {"cell": {"a": 4.586, "c": 4.084}, "sites": [["Zr", "2e", 0, 0.5, 0.5], ["Ti", "1a", 0, 0, 0], ["In", "1c", 0.5, 0.5, 0], ["N", "1b", 0, 0, 0.5]], "relaxed_in": "r²SCAN", "starting_structure": "a calculated one from the Alexandria database", "slab": {"atoms": 30, "thickness_A": 13.8, "surface_cell": {"a": 4.59, "b": 8.17, "gamma": 90.0}}}, "values": {"mean_surface_energy_J_per_m2": 1.66, "work_function_eV": [3.88, 3.55], "mean_tensile_surface_stress_averaged_over_directions_N_per_m": 2.6, "outer_atoms_move_out_from_slab_middle_A": [{"Zr": -0.08, "In": -0.04}, {"Zr": -0.01, "Ti": -0.08, "N": 0.12}], "moment_within_spheres_of_topmost_atoms_μB": [{"Ti": 0.49}, {"Ti": 0.42}], "their_moment_within_spheres_in_the_crystal_μB": [{"Ti": 0.48}, {"Ti": 0.48}]}, "ground_state": {"method": "r²SCAN", "program": "dft", "energy_above_hull_meV_per_atom": 37, "magnetic_order": "antiferromagnetic"}, "notes_on_the_results": {"notes": ["Those differ slightly, which adds to the error of any difference between the runs, and can by itself fail a check.", "The cut breaks 10.7 Ti–In (3.24 Å), 10.7 Zr–In (3.07 Å), 10.7 Zr–Ti (3.07 Å), 10.7 Zr–Zr (3.24 Å) and 5.3 Zr–N (2.29 Å) bonds per nm², for the two new faces together."]}, "run_times": {"this_property": ["The learned potential PET-OMat, first guess at the structure, which DFT may not use (10 atoms): 9 s on 4 vCPUs (AMD EPYC).", "The learned potential PET-OMat, screening and relaxations of candidate slabs, 3 runs (at most 96 atoms): from 35 s (1 face) to 3.5 min (12 faces) on 16 vCPUs, summing to 4.7 min.", "r²SCAN relaxation in a fixed cell (30 atoms, 40 k-points, spin-polarised, cell with vacuum, 4 steps): 6.4 min on 16 vCPUs (Intel Xeon).", "r²SCAN single point, 7 runs (spin-polarised): from 36 s (10 atoms, 1,152 k-points) to 4.0 min (40 atoms, 63 k-points, cell with vacuum) on 16 vCPUs (Intel Xeon), summing to 13 min.", "r²SCAN relaxation in a fixed cell, 3 runs (spin-polarised, cell with vacuum): from 63 s (20 atoms, 64 k-points, 5 steps) to 4.8 min (40 atoms, 30 k-points, 6 steps) on 16 vCPUs (Intel Xeon), summing to 9.4 min.", "Together these used 8.9 vCPU-hours.", "These runs were for 4 cuts of its faces together."]}}